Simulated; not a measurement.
{"formula": "Y8As4PS3", "space_group": "R-3m", "property": "relaxed structure and formation energy", "method": {"name": "r²SCAN", "program": "dft", "known_error": "On compounds other than oxides and halides in our tests, it missed measured formation enthalpies by 0.06 eV per atom and volumes by 1.6% on average. Its competing phases and elements may have used any of our builds. Put on one zero, their energies agreed within 0.13 meV per atom in nine of ten, but about one magnetic run in fifty ended in another state."}, "notes": ["A learned potential took the relaxation's first steps, and DFT finished it. No distortion of lower symmetry was looked for, except any that an order of spins or orbitals brings, so the crystal may be unstable against one.", "The hull is built from a list of measured and predicted phases of these elements, in the same method. Most of those were relaxed by a learned potential and then loosely by DFT, which in a few left the potential's cell as it was.", "In our tests the cohesive energies of 22 transition metals missed by 0.4 eV per atom on average, and a compound carries its elements' errors in proportion.", "The states at the Fermi level are averaged over about 0.1 eV.", "A label such as Y1 counts that element's sites, in the structure's order.", "The formation energy is relative to hcp Y (ferromagnetic in r²SCAN, unlike the real metal; the moments lower that metal by about 40 meV per Y atom), black As (not its usual form), black P (measured enthalpies usually start from red P or else from white P, which lies higher) and orthorhombic S₈.", "Our list of phases has no other structure of this formula, so none was compared."], "structure": {"cell": {"a": 8.068, "c": 19.699}, "sites": [["Y", "6c", 0, 0, 0.2504], ["Y", "18h", 0.1649, 0.8351, 0.5826], ["As", "3a", 0, 0, 0], ["As", "9e", 0.5, 0, 0], ["P", "3b", 0, 0, 0.5], ["S", "9d", 0.5, 0, 0.5]], "relaxed_in": "r²SCAN", "before_relaxation": {"source": "a calculated one from the Alexandria database", "space_group": "R-3m", "cell": {"a": 8.087, "c": 19.743}, "sites": [["Y", "6c", 0, 0, 0.25], ["Y", "18h", 0.1649, 0.8351, 0.5822], ["As", "3a", 0, 0, 0], ["As", "9e", 0.5, 0, 0], ["P", "3b", 0, 0, 0.5], ["S", "9d", 0.5, 0, 0.5]]}}, "values": {"formation_energy_eV_per_atom": -2.035, "energy_above_hull_meV_per_atom": 8, "cohesive_energy_eV_per_atom": 5.58, "band_gap_eV": 0.0, "states_at_fermi_level_per_eV_per_atom": 0.28, "unenhanced_sommerfeld_coefficient_mJ_per_K2_per_mol_of_atoms": 0.67, "density_g_per_cm3": 5.11, "volume_Å3_per_atom": 23.13, "magnetic_order": "none", "dimensions_of_bonding": 3, "is_polar": false, "nearest_neighbours_Å": {"Y–P": 2.82, "Y–As": 2.84, "Y–S": 2.85}, "neighbours": {"Y1": "3 As at 2.84 Å and 3 S at 2.85 Å [YAs₃S₃ octahedron]", "Y2": "1 P at 2.82 Å, 3 As (2 at 2.85 and 1 at 2.88 Å) and 2 S at 2.85 Å [YPAs₃S₂ octahedron]", "As1": "6 Y at 2.88 Å", "As2": "6 Y (2 at 2.84 and 4 at 2.85 Å)", "P": "6 Y at 2.82 Å", "S": "6 Y at 2.85 Å"}, "shortest_distances_of_other_pairs_Å": {"Y–Y": 3.99}, "lowest_mixture_of_other_formulas": [{"formula": "Y3As2S", "space_group": "Immm", "share_of_atoms": 0.75, "formation_energy_eV_per_atom": -2.009, "structure_is_from": "Alexandria"}, {"formula": "Y2PS", "space_group": "R-3m", "share_of_atoms": 0.25, "formation_energy_eV_per_atom": -2.142, "structure_is_from": "the Materials Project"}], "energy_above_that_mixture_meV_per_atom": 8}, "notes_on_the_results": {"notes": ["Through its 3 As and 3 S, Y1 shares edges with 12 Y, and corners with 6 Y (Y–As/S–Y 180°). Through its 3 As, 1 P and 2 S, Y2 shares edges with 12 Y, and corners with 6 Y (Y–P/As/S–Y 180°).", "No lower state came from starting with parallel spins."]}, "run_times": {"relaxation_and_ground_state": ["The learned potential PET-MAD, first guess at the structure, which DFT may not use (16 atoms): 10 s on 4 vCPUs (AMD EPYC).", "r²SCAN single point, 2 runs (16 atoms): 11 s (108 k-points, light settings) and 14 s (3×3×3 k-mesh, spin-polarised) on 4 vCPUs (AMD EPYC).", "r²SCAN single point, 3 runs (16 atoms): from 8 s (108 k-points, spin-polarised, light settings) to 18 s (676 k-points) on 16 vCPUs (AMD EPYC), summing to 36 s.", "r²SCAN relaxation (16 atoms, 5×5×5 k-mesh, 4 steps): 9 s on 16 vCPUs (AMD EPYC).", "r²SCAN single point with band energies (16 atoms, 5×5×5 k-mesh, bands at 65 k-points): 15 s on 16 vCPUs (AMD EPYC).", "Together these used 18 vCPU-minutes."]}}